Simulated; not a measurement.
{"formula": "KLiBaF4", "space_group": "Cmcm", "property": "orbital make-up of the electronic states", "method": {"name": "r²SCAN, with Löwdin's projections of the states", "program": "our DFT code", "known_error": "In our tests on 61 crystals, our DFT code and VASP agreed within 0.05 eV on a centre and 1 point on a share nine times in ten, but another choice of orbitals often changes a share by 10 to 60% of itself, and typically moves a centre by 0.1 eV, or by 0.3 for an early metal's d and 0.7 for a metal's p."}, "notes": ["Our DFT code projects the states on free atoms' orbitals, made orthogonal by Löwdin's method, and our own script averages over energy, so counts and shares are approximate.", "A shell's centre is the mean energy of the middle 80% of its filled states, over all its element's atoms, and its marks are the means around their 10% and 90% points. Its count includes its share of the bonds, so a formally empty shell has one too.", "What a shell has below the lowest energy that is counted, as in the 2s bands of N, O and F, is left out, so its count can be short.", "Energies are from the valence-band top, and states are counted down to −12 eV, or −17 for K 3p and Ba 5p. A shell may have gaps between its marks, so its centre is a mean and needn't be a level. Weight in a distant band can pull a mark far out, and the centre too.", "The shares of the highest filled and the lowest empty state are means over any states that are degenerate with them. Those within 0.3 eV can differ, since a flatter band nearby can outweigh that state.", "The empty d shell of Ba is projected on for the shares, and not for the counts.", "The d shell of Ba is wide enough to take in part of the neighbours' states, so its weight in the filled states can be too high.", "These states are calculated without spin–orbit coupling, which would split Ba 5p.", "The remaining notes are on the crystal's structure and ground state.", "The gap of a halide in r²SCAN is typically 25 to 35% too narrow, by our tests."], "caution": "Some of these results are doubtful; see the notes after them.", "structure": {"cell": {"a": 5.518, "b": 13.799, "c": 5.479}, "sites": [["K", "4c", 0, 0.1094, 0.25], ["Li", "4c", 0, 0.7625, 0.25], ["Ba", "4c", 0, 0.3816, 0.25], ["F", "4c", 0, 0.5727, 0.25], ["F", "4c", 0, 0.9112, 0.25], ["F", "8d", 0.25, 0.25, 0]], "relaxed_in": "r²SCAN", "starting_structure": "a calculated one from the Alexandria database"}, "values": {"filled_shells": {"K 3p": {"electrons_per_atom": 6.0, "centre_eV": -9.72, "lower_mark_eV": -9.8, "upper_mark_eV": -9.6}, "Ba 5p": {"electrons_per_atom": 5.9, "centre_eV": -8.59, "lower_mark_eV": -8.8, "upper_mark_eV": -7.3}, "F 2p": {"electrons_per_atom": 5.8, "centre_eV": -0.95, "lower_mark_eV": -1.9, "upper_mark_eV": -0.3}}, "shares_within_0.3_eV_of_the_valence_band_top_percent": {"F 2p": 98, "the rest": 2}, "shares_within_0.3_eV_of_the_conduction_band_bottom_percent": {"Ba 5d": 10, "F 2p": 2, "the rest": 88}, "shares_of_the_highest_filled_state_percent": {"F 2p": 99}, "shares_of_the_lowest_empty_state_percent": {"Ba 5d": 2, "the rest": 98}}, "ground_state": {"method": "r²SCAN", "program": "our DFT code", "energy_above_hull_meV_per_atom": 16, "magnetic_order": "none"}, "notes_on_the_results": {"notes": ["The highest energy at which K 3p holds most of the states is −9.59 eV, and the next band begins 0.65 eV above that. The highest energy at which Ba 5p holds most of the states is −8.24 eV, and the next band begins 5.85 eV above that.", "The rest of the states lies in shells that aren't named, such as most elements' outer s, or in no orbital, as between the atoms. At the conduction-band bottom it is so large that the named shells are a poor description. Most metals' empty p shells aren't projected on, so their neighbours' counts and shares take in part of that weight."]}, "run_times": {"this_property": ["Our DFT code, r²SCAN single point with density of states, 2 runs (14 atoms, 5×5×5 k-mesh, 1,210-point k-mesh for the density of states): 10 to 19 s each on 16 vCPUs.", "Of these, the runs added for the analysis of the shells (methods run: r²SCAN) used 5.1 vCPU-minutes.", "Of these, the runs added for the analysis of the band edges (methods run: r²SCAN) used 2.7 vCPU-minutes.", "A calculation may also rest on runs that weren't added for it."]}}